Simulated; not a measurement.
{"formula": "Ag4NiTeO6", "space_group": "P-1", "property": "magnetic ground state among collinear orders", "method": {"name": "r²SCAN+U (U = 2.4 eV on Ni)", "program": "dft", "known_error": "On oxides and halides with a U in our tests, it told rightly whether a magnet has a net moment or is an antiferromagnet in 158 of 184, missed measured ordered moments by 0.3 μB on average, and gave an order to 10 of 11 that really have none. Its competing phases and elements may have used any of our builds. Put on one zero, their energies agreed within 0.13 meV per atom in nine of ten, but about one magnetic run in fifty ended in another state."}, "notes": ["The moments are spins alone, and a site's is that within a sphere whose radius is about 0.4 of its atom's shortest bond.", "A label such as O3 counts that element's sites, in the structure's order.", "The values with spin–orbit coupling rest on a further run, with no atom moved and the spins started along c. All the others leave it out.", "In our tests on oxides of divalent Mn or Ni, the gap in r²SCAN with a U was mostly too narrow, by up to 1.8 eV."], "caution": "Some of these results are doubtful; see the notes after them.", "structure": {"cell": {"a": 5.329, "b": 7.962, "c": 8.112, "alpha": 76.73, "beta": 81.64, "gamma": 85.66}, "sites": [["Ag", "1a", 0, 0, 0], ["Ag", "1h", 0.5, 0.5, 0.5], ["Ag", "2i", 0.0064, 0.6514, 0.3475], ["Ag", "2i", 0.246, 0.0025, 0.6157], ["Ag", "2i", 0.4785, 0.8483, 0.1464], ["Ni", "2i", 0.2586, 0.5768, 0.9198], ["Te", "2i", 0.2269, 0.2697, 0.2331], ["O", "2i", 0.0238, 0.2217, 0.4516], ["O", "2i", 0.0461, 0.801, 0.8677], ["O", "2i", 0.0555, 0.5004, 0.163], ["O", "2i", 0.3709, 0.04, 0.2831], ["O", "2i", 0.4302, 0.3351, 0.0043], ["O", "2i", 0.4985, 0.6342, 0.6945]], "relaxed_in": "r²SCAN+U (U = 2.4 eV on Ni)", "starting_structure": "a guess, made by putting other elements into another crystal's structure, and relaxing or resizing it with learned potentials"}, "values": {"magnetic_order": "ferromagnetic", "kind_of_order_is_decided_in_this_method": false, "net_moment_μB_per_formula_unit": 2.0, "magnetisation_T": 0.14, "site_moments_μB": {"Ni": 1.68, "O3": 0.08, "O5": 0.08, "O6": 0.04, "O2": 0.04}, "with_spin_orbit": {"sizes_of_spin_moments_μB": {"Ni": 1.68}, "net_spin_moment_μB_per_formula_unit": 2.0}, "without_it_on_the_same_k_points": {"sizes_of_spin_moments_μB": {"Ni": 1.68}, "net_spin_moment_μB_per_formula_unit": 2.0}, "list_of_orders_from_another_structure_or_filling": [{"order": "parallel spins", "energy_meV_per_magnetic_atom": 0}, {"order": "spins opposed in none of the Ni–Ni pairs at 3.11 Å and half at 7.35 Å", "energy_meV_per_magnetic_atom": 0.1}, {"order": "spins opposed in none of the Ni–Ni pairs at 3.11 Å and all at 7.35 Å", "energy_meV_per_magnetic_atom": 0.1}, {"order": "spins opposed in half of the Ni–Ni pairs at 3.11 Å and none at 7.35 Å", "energy_meV_per_magnetic_atom": 1.8}, {"order": "spins opposed in all of the Ni–Ni pairs at 3.11 Å and none at 7.35 Å", "energy_meV_per_magnetic_atom": 3.4}]}, "ground_state": {"method": "r²SCAN+U", "program": "dft", "energy_above_hull_meV_per_atom": 0}, "notes_on_the_results": {"notes": ["By their coarse meshes of k-points, the list's energies can be several meV off.", "The runs in the list of orders had another structure, spin state or filling of the orbitals than the ground state, so their energies don't measure the coupling of its spins.", "The crystal's relaxation began in space group Cc with 24 atoms in the primitive cell, and didn't keep that symmetry.", "The magnetic order is undecided, since the lowest states are too close to rank with confidence. One of them has opposed spins and no net moment, and the values are for another.", "This is the lowest state found from 15 collinear starts. The list's distances and energies, per Ni, are from rougher runs with fewer k-points, on the structure to which parallel spins first relaxed. With the two compared states relaxed and with the full k-points, the best other state lies within 0.1 meV per Ni of it. The gap depends on the order: in r²SCAN+U and on the same k-points, another state, with opposed spins and no net moment, has a gap that is 0.07 eV wider. The list leaves out further states, from +1.9 up.", "Parallel spins gain 73 meV per Ni by a distortion that changes the crystal's symmetry, to which an opposed order led, and the comparison allows for that."]}}